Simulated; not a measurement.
{"formula": "Mo8P5", "space_group": "Pm", "property": "electric field gradients and quadrupole couplings", "method": {"name": "r²SCAN", "program": "dft", "known_error": "In our tests on 74 crystals, 83 quadrupole couplings of various elements lay typically 10% from the measured ones, and within 25% four times in five, though small ones can be far off."}, "notes": ["The gradients are for atoms at rest. Vzz is the tensor's principal value of largest size. A coupling is the size of eQVzz/h, for the isotope's tabulated quadrupole moment Q (Stone, IAEA, INDC(NDS)-0833, 2021). A site's number counts its element's sites in the structure's order."], "values": {"sites": {"Mo1": {"Vzz_1e21_V_per_m2": -7.63, "asymmetry": 0.23, "Vzz_axis": "at 54° to its shortest bond (to P)", "isotope": "95Mo", "quadrupole_coupling_size_MHz": 4.06, "highest_NQR_line_MHz": 1.21}, "Mo2": {"Vzz_1e21_V_per_m2": -8.1, "asymmetry": 0.11, "Vzz_axis": "at 62° to its shortest bond (to P)", "isotope": "95Mo", "quadrupole_coupling_size_MHz": 4.31, "highest_NQR_line_MHz": 1.29}, "Mo3": {"Vzz_1e21_V_per_m2": -8.56, "asymmetry": 0.29, "Vzz_axis": "at 33° to its shortest bond (to P)", "isotope": "95Mo", "quadrupole_coupling_size_MHz": 4.56, "highest_NQR_line_MHz": 1.35}, "Mo4": {"Vzz_1e21_V_per_m2": -2.4, "asymmetry": 0.03, "Vzz_axis": "at 49° to its shortest bond (to P)", "isotope": "95Mo", "quadrupole_coupling_size_MHz": 1.27, "highest_NQR_line_MHz": 0.382}, "Mo5": {"Vzz_1e21_V_per_m2": -6.77, "asymmetry": 0.15, "Vzz_axis": "at 18° to its shortest bond (to P)", "isotope": "95Mo", "quadrupole_coupling_size_MHz": 3.6, "highest_NQR_line_MHz": 1.07}, "Mo6": {"Vzz_1e21_V_per_m2": 3.46, "asymmetry": 0.13, "Vzz_axis": "at 63° to its shortest bond (to P)", "isotope": "95Mo", "quadrupole_coupling_size_MHz": 1.84, "highest_NQR_line_MHz": 0.55}, "Mo7": {"Vzz_1e21_V_per_m2": 2.74, "asymmetry": 0.72, "Vzz_axis": "along c", "isotope": "95Mo", "quadrupole_coupling_size_MHz": 1.46, "highest_NQR_line_MHz": 0.404}, "Mo8": {"Vzz_1e21_V_per_m2": -5.08, "asymmetry": 0.5, "Vzz_axis": "at 14° to its shortest bond (to P)", "isotope": "95Mo", "quadrupole_coupling_size_MHz": 2.7, "highest_NQR_line_MHz": 0.776}, "P1": {"Vzz_1e21_V_per_m2": -1.14, "asymmetry": 0.09}, "P2": {"Vzz_1e21_V_per_m2": -0.97, "asymmetry": 0.78}, "P3": {"Vzz_1e21_V_per_m2": 3.72, "asymmetry": 0.69}, "P4": {"Vzz_1e21_V_per_m2": 1.86, "asymmetry": 0.36}, "P5": {"Vzz_1e21_V_per_m2": 2.42, "asymmetry": 0.59}}}, "structure": {"cell": {"a": 6.537, "b": 3.204, "c": 9.412, "beta": 109.51}, "sites": [["Mo", "1a", 0, 0, 0], ["Mo", "1a", 0.008, 0, 0.3215], ["Mo", "1a", 0.2142, 0, 0.7545], ["Mo", "1a", 0.4451, 0, 0.5316], ["Mo", "1a", 0.568, 0, 0.0589], ["Mo", "1b", 0.3394, 0.5, 0.2499], ["Mo", "1b", 0.6071, 0.5, 0.8029], ["Mo", "1b", 0.8177, 0.5, 0.5324], ["P", "1a", 0.6337, 0, 0.3262], ["P", "1a", 0.8337, 0, 0.733], ["P", "1b", 0.187, 0.5, 0.5397], ["P", "1b", 0.2727, 0.5, 0.9595], ["P", "1b", 0.8628, 0.5, 0.127]], "relaxed_in": "r²SCAN", "starting_structure": "a measured one from the Crystallography Open Database"}, "ground_state": {"method": "r²SCAN", "program": "dft", "energy_above_hull_meV_per_atom": 31, "magnetic_order": "none"}, "notes_on_the_results": {"notes": ["By Löwdin's projections, Mo1's d orbitals hold 5.54 electrons, and dxy + dx²−y² − (dxz + dyz)/2 − dz² is −0.17, with z along the axis of Vzz; Mo2's d orbitals hold 5.49 electrons, and dxy + dx²−y² − (dxz + dyz)/2 − dz² is −0.16, with z along the axis of Vzz; Mo3's d orbitals hold 5.49 electrons, and dxy + dx²−y² − (dxz + dyz)/2 − dz² is −0.16, with z along the axis of Vzz. These counts move charge from anions to cations, so they compare only between sites with like neighbours, and to about 0.03 electron. A positive imbalance makes Vzz more positive, but uneven p orbitals, which aren't counted, often outweigh it.", "At P1, P2, P3, P4 and P5, a coarser mesh of k-points may change the gradient by up to a quarter, or by 0.04 × 10²¹ V/m² where it is small."]}, "run_times": {"this_property": ["r²SCAN single point with electric field gradients, 2 runs (13 atoms): 18 s (486 k-points) and 28 s (1,056 k-points) on 16 vCPUs (AMD EPYC).", "r²SCAN single point (13 atoms, 486 k-points): 23 s on 16 vCPUs (AMD EPYC).", "Together these used 18 vCPU-minutes."]}}